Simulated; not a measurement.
{"formula": "C5H6O6U", "space_group": "P2_1/c", "property": "orbital make-up of the electronic states", "method": {"name": "r²SCAN+rVV10, with Löwdin's projections of the states", "program": "our DFT code", "known_error": "In our tests on 61 crystals, our DFT code and VASP agreed within 0.05 eV on a centre and 1 point on a share nine times in ten, but another choice of orbitals often changes a share by 10 to 60% of itself, and typically moves a centre by 0.1 eV, or by 0.3 for an early metal's d and 0.7 for a metal's p."}, "notes": ["Our DFT code projects the states on free atoms' orbitals, made orthogonal by Löwdin's method, and our own script averages over energy, so counts and shares are approximate.", "A shell's centre is the mean energy of the middle 80% of its filled states, over all its element's atoms, and its marks are the means around their 10% and 90% points. Its count includes its share of the bonds, so a formally empty shell has one too.", "What a shell has below the lowest energy that is counted, as in the 2s bands of N, O and F, is left out, so its count can be short.", "Energies are from the valence-band top, and states are counted down to −12 eV. A shell may have gaps between its marks, so its centre is a mean and needn't be a level. Weight in a distant band can pull a mark far out, and the centre too.", "In reality the 5f states of U are much changed by spin–orbit coupling and by correlation, which are left out, so their figures are only a rough guide.", "The shares of the highest filled and the lowest empty state are means over any states that are degenerate with them. Those within 0.3 eV can differ, since a flatter band nearby can outweigh that state.", "The rest of the states lies in shells that aren't named, such as most elements' outer s, or in no orbital, as between the atoms. Most metals' empty p shells aren't projected on, so their neighbours' counts and shares take in part of that weight.", "The d shell of U is wide enough to take in part of the neighbours' states, so its weight in the filled states can be too high.", "The remaining notes are on the crystal's structure and ground state.", "Where empty 5f levels set the gap, that in r²SCAN+rVV10 can be far narrower than a hybrid functional's, and we haven't tested it against measurement.", "With spin–orbit coupling a gap in r²SCAN+rVV10 is usually too narrow, so it needn't be nearer the real one than the gap without."], "caution": "The crystal's structure or ground state is in some doubt; see the notes after the results.", "values": {"filled_shells": {"U 6d": {"electrons_per_atom": 1.7, "centre_eV": -3.16, "lower_mark_eV": -6.6, "upper_mark_eV": -1.3}, "U 5f": {"electrons_per_atom": 2.6, "centre_eV": -1.25, "lower_mark_eV": -3.7, "upper_mark_eV": -0.1}, "H 1s": {"electrons_per_atom": 0.7, "centre_eV": -3.45, "lower_mark_eV": -7.9, "upper_mark_eV": -0.9}, "C 2p": {"electrons_per_atom": 2.5, "centre_eV": -3.74, "lower_mark_eV": -7.0, "upper_mark_eV": -0.9}, "O 2p": {"electrons_per_atom": 4.5, "centre_eV": -2.42, "lower_mark_eV": -6.2, "upper_mark_eV": -0.3}}, "shares_within_0.3_eV_of_the_valence_band_top_percent": {"O 2p": 65, "U 5f": 16, "C 2p": 11, "H 1s": 2, "U 6d": 1, "the rest": 6}, "shares_within_0.3_eV_of_the_conduction_band_bottom_percent": {"U 5f": 96, "O 2p": 3, "C 2p": 1, "the rest": 1}, "shares_of_the_highest_filled_state_percent": {"O 2p": 74, "C 2p": 14, "H 1s": 5, "U 5f": 3, "the rest": 4}, "shares_of_the_lowest_empty_state_percent": {"U 5f": 99}}, "structure": {"cell": {"a": 5.912, "b": 9.172, "c": 13.87, "beta": 88.69}, "sites": [["U", "4e", 0.0822, 0.219, 0.0047], ["H", "4e", 0.1413, 0.6312, 0.7588], ["H", "4e", 0.2522, 0.1052, 0.7459], ["H", "4e", 0.2813, 0.5839, 0.2717], ["H", "4e", 0.3656, 0.0899, 0.3294], ["H", "4e", 0.3872, 0.6742, 0.6948], ["H", "4e", 0.42, 0.5869, 0.8721], ["C", "4e", 0.1834, 0.5315, 0.128], ["C", "4e", 0.2315, 0.0191, 0.1517], ["C", "4e", 0.298, 0.5832, 0.7296], ["C", "4e", 0.3128, 0.4996, 0.2175], ["C", "4e", 0.4354, 0.5162, 0.8093], ["O", "4e", 0.0671, 0.6464, 0.1225], ["O", "4e", 0.1128, 0.5293, 0.5813], ["O", "4e", 0.1678, 0.7404, 0.4241], ["O", "4e", 0.1992, 0.0591, 0.5591], ["O", "4e", 0.281, 0.1518, 0.1518], ["O", "4e", 0.3331, 0.1898, 0.9345]], "relaxed_in": "r²SCAN+rVV10", "starting_structure": "a measured one from the Crystallography Open Database"}, "ground_state": {"method": "r²SCAN+rVV10", "program": "our DFT code", "energy_above_hull_meV_per_atom": 128, "magnetic_order": "none"}, "notes_on_the_results": {"notes": ["The remaining notes are on the crystal's structure and ground state.", "Its volume ends 5% smaller than in the measured structure from which it began. The calculation leaves out thermal and zero-point expansion.", "The ground state's band edges weren't searched for again with spin–orbit coupling, so its gap with that may be too wide."]}, "run_times": {"this_property": ["Our DFT code, r²SCAN+rVV10 single point with density of states (72 atoms, 45 k-points, 240-point k-mesh for the density of states): 6.3 min on 16 vCPUs (AMD EPYC)."]}}